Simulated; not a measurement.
{"formula": "Ni3Ir", "space_group": "Pm-3m", "property": "magnetic ground state among collinear orders", "method": {"name": "r²SCAN", "program": "our DFT code", "known_error": "On metals of V to Ni other than oxides and halides in our tests, it told rightly whether a magnet has a net moment or is an antiferromagnet in 82 of 96, made strong magnets' net moments 14% too large on average, and gave moments to 13 of 22 that have no magnetic order. Its competing phases and elements may have used any of our builds. Put on one zero, their energies agreed within 0.13 meV per atom in nine of ten, but about one magnetic run in fifty ended in another state."}, "notes": ["The moments are spins alone, and a site's is that within a sphere whose radius is about 0.4 of its atom's shortest bond.", "The values with spin–orbit coupling rest on a further run, with no atom moved and the spins started along c. All the others leave it out.", "Moments that are too large can reverse the polarisation's sign, as they do in iron.", "In our tests r²SCAN made most magnetic metals' net moments too large, a few by over half. A weak moment can be several times too large, and even a large one may not be real."], "caution": "Some of these results are doubtful; see the notes after them.", "values": {"magnetic_order": "ferromagnetic", "kind_of_order_is_decided_in_this_method": true, "net_moment_μB_per_formula_unit": 3.31, "magnetisation_T": 0.83, "site_moments_μB": {"Ni": 0.92, "Ir": 0.69}, "spin_polarisation_at_fermi_level_percent": -60, "with_spin_orbit": {"sizes_of_spin_moments_μB": {"Ni": 0.9, "Ir": 0.67}, "net_spin_moment_μB_per_formula_unit": 3.23}, "without_it_on_the_same_k_points": {"sizes_of_spin_moments_μB": {"Ni": 0.93, "Ir": 0.7}, "net_spin_moment_μB_per_formula_unit": 3.34}, "list_of_orders": [{"order": "parallel spins", "energy_meV_per_magnetic_atom": 0}, {"order": "spins opposed in all of the Ni–Ni pairs at 2.54 Å and 1/3 at 3.60 Å (0.5 μB on only 2/3 of the Ni and no moment on Ir)", "energy_meV_per_magnetic_atom": 37}, {"order": "spins opposed in none of the Ni–Ni pairs at 2.54 Å and 1/3 at 3.60 Å (0.3 μB on only 2/3 of the Ni and no moment on Ir)", "energy_meV_per_magnetic_atom": 40}, {"order": "spins opposed in 1/4 of the Ni–Ni pairs at 2.54 Å and half at 3.60 Å (0.5 μB on Ni and 0.2 μB on Ir)", "energy_meV_per_magnetic_atom": 42}]}, "structure": {"cell": {"a": 3.598}, "sites": [["Ni", "3c", 0, 0.5, 0.5], ["Ir", "1a", 0, 0, 0]], "relaxed_in": "r²SCAN", "starting_structure": "a calculated one from the Alexandria database"}, "ground_state": {"method": "r²SCAN", "program": "our DFT code", "energy_above_hull_meV_per_atom": 51}, "repeats": [{"of": "relaxation and ground state", "report": ["VASP relaxed Ni₃Ir again in r²SCAN, from our DFT code's structure but with its own starting spins, with VASP's own PAW files and energies of the elements. Our DFT code's values are in brackets.", "It has space group Pm-3m, with a = 3.599 Å (3.598 Å).", "Formation energy: 0.041 eV per atom (0.041).", "Volume: 11.65 Å³ per atom (11.65).", "Gap: 0.00 eV (0.00).", "Net moment: 3.39 μB per formula unit (3.31).", "Largest site moment: 0.95 μB (0.92).", "Magnetism: ferromagnetic, with a net moment of 3.39 μB per formula unit (μ₀M = 0.848 T). The moments within atomic spheres, whose radii are about 0.4 of each atom's shortest bond and so grow with it, are Ni 0.95, Ir 0.71 μB.", "This is the lowest state found from 11 collinear starts. On the structure relaxed from parallel spins, rougher runs with fewer k-points give the states these energies in meV per Ni or Ir atom, by the share of Ni–Ni pairs that are opposed: parallel, 0; all at 2.55 Å and 1/3 at 3.60 Å (0.5 μB on only 2/3 of the Ni and no moment on Ir), +39; no moments, +42; none at 2.55 Å and 1/3 at 3.60 Å (0.4 μB on only 2/3 of the Ni and no moment on Ir), +42. With each relaxed and with the full k-points, the best other state lies 37 meV per Ni or Ir atom higher. The list leaves out further states, from +43 up."], "run_times": {"this_calculation": ["VASP, r²SCAN single point, 14 runs (light settings): from 47 s (4 atoms, 500 k-points, spin-polarised) to 65 min (8 atoms, 7×7×7 k-mesh, spin-polarised) on 4 vCPUs, summing to 1.8 h.", "VASP, r²SCAN single point, 2 runs (spin-polarised): 7.3 min (8 atoms, 486 k-points) and 14 min (16 atoms, 256 k-points, light settings) on 16 vCPUs (AMD EPYC).", "The learned potential PET-OMat, finite-difference Hessian to precondition DFT's relaxation, 4 runs: from 8 s (4 atoms) to 13 s (8 atoms) on 4 vCPUs, summing to 40 s.", "VASP, r²SCAN relaxation (4 atoms, 500 k-points, spin-polarised, 2 steps): 3.5 min on 4 vCPUs (AMD EPYC).", "VASP, r²SCAN relaxation, 3 runs (spin-polarised): from 4.1 min (4 atoms, 2,916 k-points, 2 steps) to 24 min (8 atoms, 192 k-points, 9 steps) on 16 vCPUs (AMD EPYC), summing to 39 min.", "VASP, r²SCAN single point with band energies (4 atoms, 2,916 k-points, bands at 118 k-points, spin-polarised): 2.7 min on 16 vCPUs (AMD EPYC).", "Together these used 24 vCPU-hours."]}}], "notes_on_the_results": {"notes": ["By their coarse meshes of k-points, the list's energies can be several meV off.", "The polarisation is averaged over about 0.1 eV, and is negative since it favours the minority spin.", "Another structure of this formula, one from Alexandria in space group Pnma, lies 36 meV per atom below the crystal.", "This is the lowest state found from 11 collinear starts. The list's distances and energies, per Ni or Ir atom, are from rougher runs with fewer k-points, on the structure relaxed from parallel spins. With the two compared states relaxed and with the full k-points, the best other state lies 36 meV per Ni or Ir atom higher. The list leaves out the state without moments, which lies at +44."]}}